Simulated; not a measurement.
{"formula": "RuSn4", "space_group": "I4/mmm", "property": "electric field gradients and quadrupole couplings", "method": {"name": "r²SCAN", "program": "dft", "known_error": "In our tests on 74 crystals, 83 quadrupole couplings of various elements lay typically 10% from the measured ones, and within 25% four times in five, though small ones can be far off."}, "notes": ["The gradients are for atoms at rest. Vzz is the tensor's principal value of largest size. A coupling is the size of eQVzz/h, for the isotope's tabulated quadrupole moment Q (Stone, IAEA, INDC(NDS)-0833, 2021).", "Spin–orbit coupling is left out, which can move the gradients at and beside Sn. In our tests it moved some heavy elements' by next to nothing, and Bi's in Bi₂Se₃ by over half.", "The remaining notes are on the crystal's structure and ground state.", "r²SCAN puts grey tin, the reference for Sn, about 0.1 eV per atom too far below white tin, the metal (against the real difference in Mehl et al., arXiv:2010.07168). So a metal's formation energy can be about 0.1 eV too high for each Sn atom, as our fit to measured intermetallics also finds, with a wide scatter. That changes its energy above the hull only where elemental Sn is a competing phase."], "caution": "Some of these results are doubtful; see the notes after them.", "structure": {"cell": {"a": 4.448, "c": 12.185}, "sites": [["Ru", "2a", 0, 0, 0], ["Sn", "8g", 0, 0.5, 0.1299]], "relaxed_in": "r²SCAN", "starting_structure": "a calculated one from the Alexandria database"}, "values": {"sites": {"Ru": {"Vzz_1e21_V_per_m2": 3.66, "asymmetry": 0.0, "Vzz_axis": "along c", "isotope": "101Ru", "quadrupole_coupling_size_MHz": 40.7, "highest_NQR_line_MHz": 12.2}, "Sn": {"Vzz_1e21_V_per_m2": 16.8, "asymmetry": 0.47}}}, "ground_state": {"method": "r²SCAN", "program": "dft", "energy_above_hull_meV_per_atom": 81, "magnetic_order": "none"}, "notes_on_the_results": {"notes": ["By Löwdin's projections, Ru's d orbitals hold 7.68 electrons, and dxy + dx²−y² − (dxz + dyz)/2 − dz² is +0.08, with z along the axis of Vzz. These counts move charge from anions to cations, so they compare only between sites with like neighbours, and to about 0.03 electron. A positive imbalance makes Vzz more positive, but uneven p orbitals, which aren't counted, often outweigh it.", "At Sn, a coarser mesh of k-points may change the gradient by up to a quarter, or by 0.04 × 10²¹ V/m² where it is small.", "The remaining notes are on the crystal's structure and ground state.", "The crystal's relaxation began in space group Ccce with 10 atoms in the primitive cell, and ended within 0.03 Å of the higher symmetry of space group I4/mmm."]}, "run_times": {"this_property": ["r²SCAN single point with electric field gradients (5 atoms, 3,888 k-points): 17 s on 16 vCPUs (Intel Xeon).", "r²SCAN single point with electric field gradients (5 atoms, 1,600 k-points): 9 s on 4 vCPUs (AMD EPYC).", "r²SCAN single point (5 atoms, 800 k-points): 14 s on 4 vCPUs (Intel Xeon).", "Together these used 6.1 vCPU-minutes."]}}